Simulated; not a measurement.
{"formula": "Ca2CoRhSn4", "space_group": "Amm2", "property": "surface energy and work function", "of": {"face": "(1 0 0)", "terminations": ["Sn, with CaCo at 1.46 Å beneath it as cut", "Sn, with CaRh at 1.54 Å beneath it as cut"]}, "method": {"name": "r²SCAN on a slab", "program": "dft", "known_error": "In our r²SCAN tests on four faces of Fe and Ni, work functions were 0.25 to 1.0 eV too low, and Fe's mean surface energy matched measurement; other magnets' are untested."}, "notes": ["The slab was started in the crystal's magnetic order, and no other was tried at the face.", "The surface stress is rough: in our test on one face of a metal, it went from 0.8 to 1.9 N/m with the mesh and the thickness.", "The moments are sizes, for each element's outermost atoms, however deep those lie. Each is within a sphere whose radius is about 0.4 of its atom's shortest bond, so a change in that bond at the face changes the value by that alone.", "The cut breaks 17.0 Ca–Sn (3.19 to 3.23 Å), 12.8 Sn–Sn (3.18 to 3.33 Å), 4.3 Co–Sn (2.65 Å) and 4.3 Rh–Sn (2.73 Å) bonds per nm², for the two new faces together.", "The slab's two sides differ, so its energy and stress are their means, and any pair of numbers is in the order of the terminations.", "The slab is bare and stoichiometric. A learned potential (PET-OMat) chose its cut and starting positions, from which r²SCAN relaxed it, with its middle held. A reconstruction may have been missed, and no other thickness was tried.", "The values leave out spin–orbit coupling.", "The remaining notes are on the crystal's structure and ground state.", "r²SCAN puts the magnetic metals Cr, Fe and Co too low in energy beside many of their compounds, so one that has been made can seem unstable, most of all where that element is among its competing phases."], "caution": "The crystal's structure or ground state is in some doubt; see the notes after the results.", "values": {"mean_surface_energy_J_per_m2": 0.86, "work_function_eV": [4.22, 4.11], "mean_tensile_surface_stress_averaged_over_directions_N_per_m": 0.8, "outer_atoms_move_out_from_slab_middle_A": [{"Sn": -0.07}, {"Sn": -0.11}], "moment_within_spheres_of_topmost_atoms_μB": [{"Co": 1.58}, {"Co": 0.83}], "their_moment_within_spheres_in_the_crystal_μB": [{"Co": 0.78}, {"Co": 0.78}]}, "structure": {"cell": {"a": 7.41, "b": 4.28, "c": 10.987}, "sites": [["Ca", "2a", 0, 0, 0], ["Ca", "2b", 0.5, 0, 0.1269], ["Co", "2a", 0, 0, 0.2747], ["Rh", "2b", 0.5, 0, 0.851], ["Sn", "4c", 0.1973, 0, 0.7101], ["Sn", "4c", 0.2923, 0, 0.4142]], "relaxed_in": "r²SCAN", "starting_structure": "a calculated one from the Open Quantum Materials Database", "slab": {"atoms": 32, "thickness_A": 14.8, "surface_cell": {"a": 5.9, "b": 8.45, "gamma": 70.7}}}, "ground_state": {"method": "r²SCAN", "program": "dft", "energy_above_hull_meV_per_atom": 55, "magnetic_order": "antiferromagnetic"}, "notes_on_the_results": {"notes": ["Another cut of this face gives 0.98 J/m², as the mean of its two sides.", "The remaining notes are on the crystal's structure and ground state.", "Only some starts reach its moments, and DFT often gives such a metal moments that the real one lacks, so this one's may not be real."]}, "run_times": {"this_property": ["The learned potential PET-OMat, first guess at the structure, which DFT may not use (16 atoms): 7 s on 4 vCPUs (AMD EPYC).", "The learned potential PET-OMat, screening and relaxations of candidate slabs, 3 runs (at most 96 atoms): from 39 s (1 face) to 3.9 min (14 faces) on 16 vCPUs, summing to 5.7 min.", "r²SCAN relaxation in a fixed cell, 4 runs (spin-polarised, cell with vacuum): from 88 s (32 atoms, 25 k-points, 5 steps) to 23 min (80 atoms, 10 k-points, 8 steps) on 16 vCPUs, summing to 34 min.", "r²SCAN single point, 7 runs (spin-polarised): from 95 s (16 atoms, 672 k-points) to 15 min (80 atoms, 24 k-points, cell with vacuum) on 16 vCPUs, summing to 35 min.", "Together these used 20 vCPU-hours.", "These runs were for 4 cuts of its faces together."]}}